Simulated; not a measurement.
{"fragment": "CH3CHOH", "formula": "C2H5O", "face": "W(110)", "about": "Part of a network of reactions for the thermal atomic layer deposition of W on itself. The slab was cut from the crystal at rev-vdW-DF2's lattice (a = 3.172 Å), and is 6.7 Å thick, with its lowest 50% of atoms held. In rev-vdW-DF2's tests of this slab with Cl, CO and an adatom, a finer k-mesh than the energies' moved an energy of adsorption by up to 0.04 eV (2.1%), a wider cell (where the site was the same) by 0.010 eV (0.5%), and more held layers by 0.02 eV (0.8%), where the percentages are of those energies' mean size.", "method": "Plane-wave PAW DFT. rev-vdW-DF2 made the structures and vibrations, from starts that learned potentials proposed, and r²SCAN+rVV10, optB88-vdW and RPBE are single points on those structures. optB88-vdW is close kin to rev-vdW-DF2, so their agreement shows little, and RPBE has no dispersion, so it binds large fragments too weakly. A star marks what is adsorbed. Each fragment is alone in its cell on a clean face, where a film that grows is crowded and rough. Energies are electronic, with no zero-point energy unless they say so. The slab is W64, with its lowest 32 atoms held, in a cell of 1.14 nm² by 25 Å, with a dipole correction. Its k-mesh is 3×3 for structures and 3×3 for energies, which are extrapolated from a Gaussian smearing of 0.2 eV. Each energy had a search for lower electronic states. rev-vdW-DF2's also tested for a magnet, and the other methods have spin only where it found one. Free molecules and solids were relaxed in rev-vdW-DF2 too, in cells and meshes of their own, and each method has one cutoff for them and the slab. Atoms count as bonded within 1.22 times the sum of their covalent radii plus 0.1 Å, and hollows of different stacking aren't told apart. Wavenumbers are with the slab held still, so by the reduced mass the stretch of a bond to one of its atoms is too low, by up to about half where that atom is much the lighter.", "search": "The learned potential PET-MAD relaxed 112 starts, which were made by docking it at random sites. It then tried 64 changes to the lowest. Another learned potential relaxed 144 more starts. DFT relaxed 5 of the proposed structures.", "known_errors": ["Against 9 binding energies of H, O and small molecules on Ru, Rh and Ir, derived from measurements, the mean absolute error was 0.33 eV (29% of the mean size) in rev-vdW-DF2, 0.49 (43%) in r²SCAN+rVV10, 0.33 (29%) in optB88-vdW and 0.29 (25%) in RPBE. In rev-vdW-DF2, all of them were too strong. RPBE's error is mostly that of NH₃ and two alkanes, which it binds too weakly or not at all. In rev-vdW-DF2, 7 differences between them of over 0.2 eV (0.61 on average) were 25% off, and 100% had the right sign. So rev-vdW-DF2 missed our pass mark (0.2 eV and 25%, with differences under 50% off and 85% right in sign). Trends between faces are barely tested. No measured case had a halogen, a precursor or a large ligand, or was on Mo or a compound.", "A random 75 early fragments were searched again, about three times as hard and from another seed. In rev-vdW-DF2 that found a state over 0.1 eV lower (3% of a mean formation energy) in 6 of them, by at most 0.8 eV. The larger ones among them had had about 50 to 65 starts on PET-MAD, where later ones have 112."], "first_starts_that_became_something_else_on_PET-MAD": {"CH2CHOH* + H*": 1}, "formation_energy_eV": {"reaction": "2 CH4(g) + H2O(g) → CH3CHOH* + 2.5 H2(g)", "rev-vdW-DF2": 0.9, "r²SCAN+rVV10": 0.89, "optB88-vdW": 0.92, "RPBE": 2.06, "range": "1.17 eV, 98% of their mean size (0.03 eV without RPBE)", "signs": "agree"}, "in_rev-vdW-DF2": {"bonded": "C to 2 W; H to 1 W; O to 1 W", "bonds_to_the_slab_Å": {"C5–W(s)": [2.25, 2.5], "H6–W(s)": [2.08], "O7–W(s)": [2.23]}, "own_bonds_Å": {"C1–H2": 1.1, "C1–H3": 1.1, "C1–H4": 1.1, "C1–C5": 1.53, "C5–H6": 1.15, "C5–O7": 1.52, "O7–H8": 0.98}, "bader_charge_e": -0.51, "bader_charges_e": {"C1": 0.02, "H2": 0.01, "H3": 0.01, "H4": 0.03, "C5": -0.05, "H6": -0.04, "O7": -1.04, "H8": 0.56}, "work_function_eV": {"clean": 5.02, "with_it": 4.4}, "d_band_centre_of_the_bonded_atoms_when_clean_eV": 0.0, "largest_move_of_a_slab_atom_Å": 0.07, "wavenumbers_cm-1": "102 122 152 197 245 311 379 467 534 675 945 963 1002 1096 1181 1339 1359 1418 1430 2398 2909 2983 3020 3533", "poses_and_their_eV_above_it_on_the_structures_mesh": [["C to 2 W; H to 1 W; O to 1 W", 0.0], ["C to 1 W; H to 1 W; C to 2 W; O to 1 W", 0.07], ["C to 1 W; O to 1 W", 0.15], ["C to 1 W; O to 2 W", 0.26], ["C to 1 W; H to 1 W (×2); C to 3 W; O to 1 W", 0.37]], "structure_Å": "C1 0.00 0.00 3.15; H2 -0.29 1.06 3.20; H3 0.54 -0.27 4.08; H4 -0.92 -0.59 3.10; C5 0.87 -0.29 1.93; H6 1.14 -1.40 2.05; O7 2.24 0.32 2.18; H8 2.10 1.20 2.59; W(s) 0.98 -1.92 0.05; W(s) 0.01 0.62 0.05; W(s) 2.83 0.64 0.06"}, "run_times": ["a search for a fragment's poses with the learned potential PET-MAD (72 atoms): 391 s on 16 vCPUs (Intel Xeon).", "relaxations with a learned potential, and not DFT (72 atoms): 23 s on one shared H100.", "rev-vdW-DF2 relaxation of a slab, 6 runs (64 to 72 atoms): 78 to 997 s each on 16 vCPUs (Intel Xeon).", "rev-vdW-DF2 single point on a slab, with a search for lower electronic states, 4 runs (64 to 72 atoms): 122 to 933 s each on 16 vCPUs (AMD EPYC, Intel Xeon).", "r²SCAN+rVV10 single point on a slab, with a search for lower electronic states, 2 runs (64 to 72 atoms): 151 to 236 s each on 16 vCPUs (AMD EPYC).", "optB88-vdW single point on a slab, with a search for lower electronic states, 2 runs (64 to 72 atoms): 43 to 45 s each on 16 vCPUs (AMD EPYC).", "RPBE single point on a slab, with a search for lower electronic states, 2 runs (64 to 72 atoms): 29 to 34 s each on 16 vCPUs (AMD EPYC).", "rev-vdW-DF2 force constants of an adsorbate by finite differences in the DFT code, 2 runs (72 atoms): 1,113 to 2,313 s each on 16 vCPUs (AMD EPYC, Intel Xeon)."]}